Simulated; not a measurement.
{"formula": "NpO2F2", "space_group": "R-3m", "property": "one free layer's structure and bands, and the energy to peel it off the crystal", "method": {"name": "r²SCAN+rVV10, with HSE06 for the gap that is marked so", "program": "dft", "known_error": "Layers with moments or a Hubbard U are all but untested against measurement, and in our tests of r²SCAN+rVV10 on others its exfoliation energies lay within the wide scatter of measurements for three crystals and 35% under the one measurement for a fourth, the gaps of 11 monolayers were on average a fifth narrower than tunnelling spectra give on a substrate (which itself narrows them), and the ionisation energies of three dichalcogenides were within 0.15 eV of the usual values on a substrate, so that with the narrow gaps their affinities came out 0.4 to 0.6 eV too large, while wide-gap BN's ionisation energy was 1.5 eV too small. Those tests were all without HSE06."}, "notes": ["The gap is called direct or indirect in the zone of the layer's magnetic cell.", "X lies along the layer's a, and Y along its b.", "The f electrons may fill other orbitals in each run in HSE06 or with spin–orbit coupling, which isn't checked, so those gaps are less sure.", "The layer's other figures leave out spin–orbit coupling.", "The free layer keeps the order of spins that it has within the crystal, and no other was tried.", "The crystal's spins or orbitals distort it. The bulk structure given here averages that out, but the layer keeps it, and its strain and contacts are counted from the distorted crystal.", "The shortest contact between the crystal's layers is O–O.", "The layer was relaxed with about 14 Å of vacuum between its images, keeping its symmetry, and wasn't tested for distortions or unstable vibrations. Its cell is converged to about 0.3% by its stress, with any steps made between relaxations in fixed cells.", "The space group and the ground state are the bulk crystal's, as are the sizes of the errors in the later notes, though their warnings about the method hold for the layer too.", "The remaining notes are on the crystal's structure and ground state.", "A partly filled 5f shell has several states in r²SCAN, and a calculation can end in one that is up to 0.1 eV per atom above the lowest, with another gap and another ranking of the magnetic orders.", "The ground state's moments on neptunium are the spins alone, without the orbital moments that spin–orbit coupling brings. The real moments on neptunium, and their order, may be quite different, or they may vanish.", "r²SCAN puts the filled 5f levels of neptunium too high and the empty ones too low, so the real gap may be much wider than r²SCAN's, as it was by 1.5 to 2 eV in our tests of three dioxides.", "The ground state's two gaps alone don't show whether spin–orbit coupling has inverted the bands.", "With spin–orbit coupling a gap in r²SCAN+rVV10 is usually too narrow, unless the bands are inverted, so it needn't be nearer the real one than the gap without.", "r²SCAN+rVV10 can choose the wrong magnetic order, or give one to a crystal that really has none."], "caution": "Some of these results are doubtful; see the notes after them.", "structure": {"free_layer": {"layer_group_in_its_standard_setting": "cmmm", "cell": {"a": 4.141, "b": 14.559, "gamma": 90.0}, "columns": ["element", "x", "y", "height_Å", "moment_within_its_sphere_μB"], "atoms": [["Np", 0.0, 0.0, 0.0, -0.75], ["Np", 0.0, 0.5, 0.0, 0.75], ["Np", 0.5, 0.25, 0.0, -0.75], ["Np", 0.5, 0.75, 0.0, 0.75], ["O", 0.0, 0.0, -1.728, 0.04], ["O", 0.0, 0.5, -1.728, -0.04], ["O", 0.5, 0.25, -1.728, 0.04], ["O", 0.5, 0.75, -1.728, -0.04], ["O", 0.0, 0.0, 1.728, 0.04], ["O", 0.0, 0.5, 1.728, -0.04], ["O", 0.5, 0.25, 1.728, 0.04], ["O", 0.5, 0.75, 1.728, -0.04], ["F", 0.0, 0.167, 0.0, 0.01], ["F", 0.0, 0.333, 0.0, 0.01], ["F", 0.0, 0.667, 0.0, -0.01], ["F", 0.0, 0.833, 0.0, -0.01], ["F", 0.5, 0.083, 0.0, 0.01], ["F", 0.5, 0.417, 0.0, -0.01], ["F", 0.5, 0.583, 0.0, -0.01], ["F", 0.5, 0.917, 0.0, 0.01]], "relaxed_in": "r²SCAN+rVV10"}, "bulk_crystal": {"cell": {"a": 4.176, "c": 15.014}, "sites": [["Np", "3a", 0, 0, 0], ["O", "6c", 0, 0, 0.1151], ["F", "6c", 0, 0, 0.335]], "relaxed_in": "r²SCAN+rVV10", "starting_structure": "a calculated one from the Materials Project"}}, "values": {"exfoliation_energy_meV_per_Å2": 12.0, "exfoliation_energy_meV_per_atom": 36, "layer_band_gap_eV": 0.89, "layer_gap_is_direct": null, "layer_least_direct_gap_eV": 0.91, "layer_least_direct_gap_at": "Γ", "layer_band_gap_hse06_eV": 3.6, "layer_band_gap_with_spin_orbit_eV": 0.48, "layer_ionisation_energy_eV": 8.06, "layer_electron_affinity_eV": 7.17, "layer_magnetic_order": "antiferromagnetic", "layer_thickness_between_outermost_nuclei_Å": 3.46, "layer_strain_when_freed_percent": {"least": -0.2, "greatest": -0.1}, "layer_spacing_in_the_crystal_Å": 5.0, "shortest_contact_between_layers_Å": 2.86}, "ground_state": {"method": "r²SCAN+rVV10", "program": "dft", "energy_above_hull_meV_per_atom": 11, "magnetic_order": "antiferromagnetic", "kind_of_order_is_decided_in_this_method": false}, "notes_on_the_results": {"notes": ["The layer's gap comes out indirect, with its valence top at Γ and its conduction bottom at a point 0.5 of the way from Γ to X, but by under 0.1 eV, too little for the method to settle.", "In HSE06, by the DFT code, at the same positions and without spin–orbit coupling, the layer's gap is 3.60 eV. That is from a start with the d or f orbitals filled another way, which ends 3 meV per atom below the usual start, with no atom moved. The crystal's gap in HSE06 is 3.60 eV.", "In the DFT code's r²SCAN+rVV10, the layer's gap is 0.48 eV with spin–orbit coupling and 0.89 eV without. The gaps alone don't show whether it has inverted the bands. The run with the coupling was started with the spins along the layer's normal.", "The cell given is the layer's magnetic one, with 4 times the area of its chemical cell.", "Another pattern of opposed spins may be lower in the crystal.", "The layer keeps about the crystal's gap, which suggests that its f electrons fill the same orbitals. If they don't, the exfoliation energy may be far off.", "The remaining notes are on the crystal's structure and ground state.", "The crystal lies 11 meV per atom above another structure of this formula, one from the Materials Project in space group R-3m too, with much the same sites.", "The magnetic order is undecided, since the lowest states are too close to rank with confidence.", "The pattern of the opposed spins is in doubt, since the order that was lowest in rougher runs seems to lack a change of structure by which the ground state gained.", "In its magnetic order, a distortion strains the crystal by up to 0.8%, which is averaged out in the structure that is given."]}, "run_times": {"this_property": ["r²SCAN+rVV10 single point, 5 runs (20 atoms, spin-polarised): from 50 s to 79 s (both of those: 192 k-points) on 16 vCPUs (AMD EPYC), summing to 5.7 min.", "r²SCAN+rVV10 relaxation in a fixed cell, 4 runs (20 atoms, 24 k-points, spin-polarised, cell with vacuum): from 2.2 min (3 steps) to 3.0 min (5 steps) on 16 vCPUs (AMD EPYC), summing to 9.8 min.", "r²SCAN+rVV10 single point with band energies, 5 runs (20 atoms, spin-polarised): from 60 s (12 k-points, bands at 16 k-points) to 1.8 min (24 k-points, bands at 69 k-points, cell with vacuum) on 16 vCPUs (AMD EPYC), summing to 7.2 min.", "HSE06 single point with band energies, 2 runs (20 atoms, 6 k-points, bands at 1 k-point, spin-polarised, cell with vacuum): 5.7 to 6.1 min each on 32 vCPUs (AMD EPYC).", "HSE06 single point with band energies, 2 runs (20 atoms, 24 k-points, bands at 2 k-points, spin-polarised): 3.7 to 4.8 min each on 16 vCPUs (AMD EPYC).", "PBEsol+U single point, 4 runs (20 atoms, spin-polarised): from 25 s (12 k-points) to 30 s (4 k-points, cell with vacuum) on 4 vCPUs (AMD EPYC), summing to 1.8 min.", "PBEsol+U search for the lowest filling of the orbitals, 2 runs (20 atoms, spin-polarised, light settings): 91 s (12 k-points) and 94 s (4 k-points, cell with vacuum) on 4 vCPUs (AMD EPYC).", "r²SCAN+rVV10+SOC single point with band energies, 2 runs (20 atoms, 12 k-points): 8.6 min (bands at 16 k-points) and 35 min (with a search for the band edges over many further k-points) on 16 vCPUs (AMD EPYC).", "Together these used 27 vCPU-hours."]}}